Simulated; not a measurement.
{"formula": "Y4Pt3Ga", "space_group": "Pmm2", "property": "Bader charges", "method": {"name": "r²SCAN, with Bader's analysis of the density", "program": "our DFT code", "known_error": "In our tests on over 100 crystals, our DFT code's and VASP's mean charges of an element differed by 0.01 e in the median, and by about 0.3 e at most, in perchlorates, where our DFT code's match a calculation with all the electrons."}, "notes": ["Sites are numbered by element in the order of the structure's list, and are given only where an element's atoms differ by 0.05 e or more.", "A Bader charge is not an oxidation state: in a salt it's usually smaller, and in an alloy it also counts how the atoms share the space.", "Our own script averages the atoms' charges, and gives any maximum of the density on a bond between two like atoms of a non-metal or metalloid to those atoms.", "Electrons between the atoms, as in an electride, count as an atom's unless the density has a maximum there.", "The values leave out spin–orbit coupling."], "values": {"mean_charges_e": {"Y": 1.7, "Pt": -1.88, "Ga": -1.18}, "charges_of_unlike_sites_e": {"Y1": 1.63, "Y2": 1.71, "Y3": 1.74, "Y4": 1.72, "Pt1": -1.8, "Pt2": -1.77, "Pt3": -2.05}, "mean_basin_volumes_Å3": {"Y": 15.8, "Pt": 30.1, "Ga": 26.4}}, "structure": {"cell": {"a": 3.794, "b": 4.439, "c": 10.678}, "sites": [["Y", "1a", 0, 0, 0], ["Y", "1b", 0, 0.5, 0.2861], ["Y", "1c", 0.5, 0, 0.501], ["Y", "1d", 0.5, 0.5, 0.7718], ["Pt", "1a", 0, 0, 0.7263], ["Pt", "1b", 0, 0.5, 0.5534], ["Pt", "1c", 0.5, 0, 0.2176], ["Ga", "1d", 0.5, 0.5, 0.0629]], "relaxed_in": "r²SCAN", "starting_structure": "a calculated one from the Alexandria database"}, "ground_state": {"method": "r²SCAN", "program": "our DFT code", "energy_above_hull_meV_per_atom": 17, "magnetic_order": "none"}, "run_times": {"this_property": ["Our DFT code, r²SCAN single point with Bader charges (8 atoms, 528 k-points): 54 s on 4 vCPUs (AMD EPYC)."]}}